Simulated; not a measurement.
{"formula": "BaSb2F12", "space_group": "P-1", "property": "refractive index and optical absorption", "method": {"name": "r²SCAN+rVV10 by independent particles, moved to HSE06's gap, without excitons, local fields, phonons or spin–orbit coupling", "program": "dft", "known_error": "In our tests on 54 crystals with direct gaps over 1.2 eV, it missed the refractive index measured below the gap by 3% on average, while Abbe numbers were about a quarter too high, and absorption near the edge was often only half the measured."}, "notes": ["Local fields would lower the index and the absorption most for light polarised perpendicular to its layers. In our tests on four layered semiconductors, that index less the one within the layers was 0.2 to 0.6 too high, so a large birefringence may be half the real one, and a small one many times too small or of the wrong sign. If p, d or f levels of Sb form a band edge, spin–orbit coupling mixes them, which can brighten a weak or forbidden transition, though not one that parity forbids, and can shrink the spread between polarisations.", "The onsets rest on HSE06's gap, which is too narrow in such halides, and leave out excitons, which lower a real edge and so take back part of that error. In our tests on five, that gap lay from 1.5 eV under the measured edge of absorption to 0.3 above it.", "The remaining notes are on the crystal's structure and ground state.", "The gap of a halide in r²SCAN+rVV10 is typically 25 to 35% too narrow, by our tests."], "values": {"refractive_index_at_long_wavelengths": 1.49, "electronic_permittivity": 2.23, "refractive_index_at_589_nm": 1.5, "refractive_index_at_589_nm_by_polarisation": {"at 44° from b": 1.5, "at 23° from a": 1.5, "at 31° from c": 1.51}, "birefringence_at_long_wavelengths": 0.014, "birefringence_at_589_nm": 0.014, "abbe_number": 87, "onset_of_direct_absorption_at_1_per_μm_eV": 7.51, "onset_above_band_gap_eV": 0.13, "onset_of_direct_absorption_at_10_per_μm_eV": 7.95, "direct_absorption_at_589_nm_per_μm": 0, "efficiency_of_an_ideal_solar_cell_0.5_μm_thick_by_direct_absorption_percent": 0.0}, "structure": {"cell": {"a": 4.916, "b": 4.924, "c": 8.863, "alpha": 101.95, "beta": 91.98, "gamma": 96.94}, "sites": [["Ba", "1a", 0, 0, 0], ["Sb", "2i", 0.4023, 0.3105, 0.7181], ["F", "2i", 0.1254, 0.4638, 0.8501], ["F", "2i", 0.1724, 0.9657, 0.7027], ["F", "2i", 0.2405, 0.4017, 0.547], ["F", "2i", 0.3116, 0.8524, 0.3812], ["F", "2i", 0.3781, 0.336, 0.2176], ["F", "2i", 0.4593, 0.7797, 0.092]], "relaxed_in": "r²SCAN+rVV10", "starting_structure": "a calculated one from the Materials Project"}, "ground_state": {"method": "r²SCAN+rVV10", "program": "dft", "energy_above_hull_meV_per_atom": 0, "magnetic_order": "none"}, "notes_on_the_results": {"notes": ["Every transition is moved up by 1.51 eV, which makes the least direct gap 7.38 eV, as in HSE06. That is also its band gap.", "The transition across r²SCAN+rVV10's least direct gap, at Γ, is weak: its Kane energy 2|p|²/m is 0.42 eV, as a mean over polarisations. The first transition at that point whose mean Kane energy is 1 eV or more lies 0.18 eV higher.", "Some polarisation reaches 1 per μm at 7.41 eV, and at 7.57 eV all of them do, a spread of 0.16 eV.", "Up to 14 eV, the mean ε₂, smoothed, has peaks of 1.2 at 9.1 eV and 3.5 at 11.9 eV.", "The remaining notes are on the crystal's structure and ground state.", "The crystal's relaxation began in space group P1 with 15 atoms in the primitive cell, and ended within 0.03 Å of the higher symmetry of space group P-1."]}, "run_times": {"this_property": ["HSE06 single point with band energies (15 atoms, 24 k-points, bands at 3 k-points): 47 s on 16 vCPUs (AMD EPYC).", "r²SCAN+rVV10 single point with independent-particle optics, 2 runs (15 atoms, 90 k-points): 16 s (1 k-point for the optics, 37 empty bands) and 3.2 min (54 empty bands) on 16 vCPUs (Intel Xeon).", "Together these used 68 vCPU-minutes."]}}